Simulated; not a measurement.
{"compound": "Y(C5H4SiMe3)3", "formula": "C24H39Si3Y", "g_per_mol": 500.7, "ligands_with_charges_guessed_from_their_bond_lengths": {"C5H4SiMe3": "C[Si](C)(C)c1cc[cH-]c1, bound by 5 C"}, "crystal": "The start is a measured structure (at 93 K, Matthew R. MacDonald et al., 2011, doi:10.1021/ja207151y; COD 4106941). As it's used here, it's in Pbca and is made of molecules, with 8 C24H39Si3Y in a primitive cell.", "method": "Plane-wave PAW DFT in VASP 6.6.1, at 520 eV, without spin–orbit coupling. rev-vdW-DF2 relaxed the crystal, with its cell and in its starting symmetry unless a mode at Γ proved clearly unstable, and the free molecule. r²SCAN-D4, r²SCAN+rVV10 and, in all but the dearest crystals, PBE0-D4 are single points on those structures. The compound is taken to stay this crystal and to evaporate whole: melting, other crystal forms, the loss of a ligand and decomposition weren't calculated, so a value doesn't show that it can be sublimed. Each molecule is in a cube that keeps it over 9 Å from its images, with a dipole correction. The crystal's k-mesh is 2×1×1 for its energies, in a primitive cell of 8.1×22.0×28.7 Å, and repeats over at least 10.5 Å for its relaxation. PBE0's exact exchange is cut off at 7 Å in both phases. No larger or smaller molecule was tried in the vapour. Its vibrations weren't calculated, so it has no vapour pressure, and the crystal's stability is untested.", "known_errors": ["In a check against measurements, rev-vdW-DF2 met our marks for enthalpies and temperatures, but missed our mark for changes between like compounds. They're mostly halides, carbonyls, cyclopentadienyls and β-diketonates, with no amide or alkoxide. Some vibrations, single points and gases' shapes were redone after its first scores.", "On 69 measured crystals the enthalpy's mean error was 13% in rev-vdW-DF2, 13% in r²SCAN-D4, 19% in r²SCAN+rVV10 and 11% in PBE0-D4, with biases of +8%, +3%, +17% and +3%. Part of that is the measurements', as two of one compound differ by 13% on average, in the 39 that have several. In rev-vdW-DF2 the change between 92 like pairs was off by 14 kJ/mol (81% of its mean size), with the right sign in 40 of the 53 changes of 10 kJ/mol or more.", "On 29, the kelvins at which a measured pressure is reached were off by 8%, 12%, 8% and 12%, in that order of methods, and the pressures by a mean 1.0, 1.6, 1.0 and 1.7 powers of ten. For the 16 metal-organics, hypothetical packings included, log10 of the calculated pressure over the measured one averaged +1.2, +1.9, +0.1 and +2.4, and 9 M(acac)3's entropies of sublimation were 12 to 20% too high, which r²SCAN+rVV10's high enthalpies offset.", "Hypothetical packings were off by 24% in 25 enthalpies and 15% in 6 temperatures, in rev-vdW-DF2. The worst temperature, ZrBr4's, was off by -44%.", "A second DFT program, our DFT code, repeated 44 early crystals' static energies on the same structures. It differed by a mean 1.5% in r²SCAN+rVV10, but was always lower in rev-vdW-DF2: by 4 to 7% for compounds with carbon, and by up to 18% for halides.", "In small crystals, 680 eV (six tested) or finer grids (five) moved the static energies by 0.6% at most. Another 3 Å on the least vacuum and the mesh's least repeat (eleven) moved them by up to 0.3%, or 2% in SbI3. A larger cell for the vibrations moved six crystals' entropies by up to 1.6%, and their lowest optical modes by up to 7%, but in 39 whose first cell had forces of over 0.04 eV/Å it moved the entropy by up to 6%, and in 17 of those a low mode by 10 to 58%. ", "For a random 30 early molecules of over 35 atoms, a longer search of the gas's shapes, from another seed, gained at most 0.6 kJ/mol (0.3% of the static energy). "], "spin": {"net_unpaired_electrons": "0", "about": "No other spin of the crystal's own molecule was calculated."}, "sublimation": [{"change": "Y(C5H4SiMe3)3, crystal → Y(C5H4SiMe3)3, gas", "static_energy_kJ_per_mol": {"rev-vdW-DF2": 156.6, "r²SCAN-D4": 132.7, "r²SCAN+rVV10": 154.6, "PBE0-D4": 133.0, "range": "23.9 kJ/mol, 17% of their mean size"}, "enthalpy_at_298_K_kJ_per_mol_guessed_as_2RT_less": {"rev-vdW-DF2": 151.7, "r²SCAN-D4": 127.7, "r²SCAN+rVV10": 149.6, "PBE0-D4": 128.0, "range": "24.0 kJ/mol, 17% of their mean size"}}], "parts_of_the_first_static_energy_kJ_per_mol": {"parting_the_rigid_molecules_in_rev-vdW-DF2": 165.1, "their_relaxing_in_the_gas_in_rev-vdW-DF2": -8.5, "the_D4_term_of_r²SCAN-D4": 96.6, "the_D4_term_of_PBE0-D4": 154.6}, "in_rev-vdW-DF2": {"mean_bonds_Å": {"measured": {"Y–C": 2.69}, "relaxed_crystal": {"Y–C": 2.69}, "gas": {"Y–C": 2.69}}, "crystal": {"density_g_per_cm3": 1.294, "short_contacts_between_molecules_Å": {"C···H": 2.69, "H···H": 2.18, "C···C": 3.47}, "space_group": "Pbca", "hall_symbol": "-P 2ac 2ab", "cell_Å_and_degrees": [8.147, 21.994, 28.687, 90.0, 90.0, 90.0], "fractional_sites": "Y 0.0731 0.2679 0.1246; Si 0.2176 0.3997 0.0270; Si 0.2366 0.1129 0.1800; Si 0.7665 0.4105 0.1489; C 0.2308 0.4571 0.0756; C 0.4068 0.4104 0.9898; C 0.0326 0.4114 0.9887; C 0.4345 0.0968 0.1486; C 0.2408 0.0722 0.2380; C 0.0581 0.0829 0.1451; C 0.5728 0.4171 0.1843; C 0.9398 0.4344 0.1885; C 0.7533 0.4626 0.0969; C 0.2097 0.2151 0.0501; C 0.3442 0.2328 0.0789; C 0.2383 0.2996 0.2015; C 0.0784 0.2834 0.2175; C 0.7666 0.2249 0.1268; C 0.7927 0.2453 0.0802; C 0.1379 0.2687 0.0318; C 0.3510 0.2968 0.0794; C 0.3172 0.2458 0.1862; C 0.0583 0.2205 0.2108; C 0.7589 0.2767 0.1560; C 0.8041 0.3093 0.0813; C 0.2221 0.3204 0.0501; C 0.2054 0.1960 0.1904; C 0.7862 0.3300 0.1285; H 0.1243 0.4556 0.0992; H 0.2406 0.5038 0.0618; H 0.3416 0.4485 0.0967; H 0.4014 0.3814 0.9585; H 0.4192 0.4579 0.9782; H 0.5183 0.3978 0.0095; H 0.0243 0.3738 0.9633; H 0.0444 0.4541 0.9689; H 0.9158 0.4130 0.0079; H 0.5387 0.1204 0.1652; H 0.4299 0.1104 0.1117; H 0.4602 0.0477 0.1493; H 0.1275 0.0808 0.2579; H 0.3449 0.0876 0.2595; H 0.2529 0.0226 0.2331; H 0.0670 0.0333 0.1406; H 0.0540 0.1032 0.1100; H 0.9400 0.0926 0.1624; H 0.5609 0.4626 0.2002; H 0.5747 0.3832 0.2126; H 0.4629 0.4086 0.1629; H 0.9278 0.4829 0.1975; H 0.9341 0.4088 0.2215; H 0.0630 0.4273 0.1735; H 0.7390 0.5103 0.1081; H 0.6465 0.4509 0.0750; H 0.8635 0.4601 0.0748; H 0.1729 0.1686 0.0421; H 0.4276 0.2028 0.0974; H 0.2918 0.3450 0.2023; H 0.9870 0.3139 0.2323; H 0.7512 0.1777 0.1377; H 0.7995 0.2171 0.0491; H 0.0347 0.2699 0.0076; H 0.4435 0.3235 0.0978; H 0.4417 0.2435 0.1726; H 0.9483 0.1948 0.2199; H 0.7387 0.2758 0.1936; H 0.8225 0.3382 0.0509"}, "gas": {"Y(C5H4SiMe3)3": {"search": "The learned potential OrbMol-v2 relaxed 32 shaken starts, with any groups turned, and no other isomer tried. DFT relaxed the shape that it has in the crystal's start, and the potential's lowest. They ended within 0.3 kJ/mol.", "ligand_atoms_at_bonding_distance": "Y has 15 C", "dipole_D": 0.3, "structure_Å": "Y -0.298 -0.143 -0.242; Si 3.089 1.737 -1.140; Si -2.301 -3.439 -1.310; Si 0.327 2.183 3.246; C 3.482 0.942 0.528; C 4.549 1.439 -2.290; C 2.799 3.587 -0.961; C -1.488 -4.435 -2.685; C -3.420 -4.556 -0.289; C -3.366 -2.075 -2.065; C -0.849 2.902 4.530; C 1.261 0.757 4.053; C 1.539 3.525 2.726; C -0.507 0.586 -2.828; C 0.188 -0.659 -2.823; C 1.079 -2.226 0.744; C 0.074 -1.924 1.711; C -2.597 0.837 0.695; C -2.035 1.869 -0.111; C 0.346 1.558 -2.261; C 1.452 -0.445 -2.236; C 0.435 -2.753 -0.397; C -1.176 -2.246 1.144; C -1.805 0.722 1.861; C -0.890 2.358 0.553; C 1.563 0.933 -1.854; C -0.978 -2.741 -0.188; C -0.718 1.643 1.787; H 2.623 0.978 1.218; H 4.327 1.441 1.031; H 3.756 -0.118 0.393; H 4.724 0.361 -2.435; H 4.366 1.883 -3.281; H 5.474 1.879 -1.884; H 2.615 4.044 -1.947; H 3.680 4.082 -0.523; H 1.936 3.815 -0.317; H -0.881 -5.254 -2.269; H -0.830 -3.818 -3.316; H -2.252 -4.881 -3.342; H -3.904 -3.996 0.527; H -2.846 -5.378 0.167; H -4.216 -4.998 -0.909; H -4.164 -2.508 -2.691; H -2.779 -1.394 -2.702; H -3.855 -1.469 -1.284; H -0.303 3.261 5.417; H -1.580 2.148 4.863; H -1.415 3.749 4.111; H 1.846 1.132 4.910; H 0.567 -0.005 4.443; H 1.960 0.259 3.365; H 2.068 3.911 3.613; H 1.015 4.376 2.260; H 2.300 3.166 2.018; H -1.501 0.763 -3.237; H -0.187 -1.600 -3.222; H 2.155 -2.117 0.885; H 0.249 -1.532 2.710; H -3.501 0.270 0.473; H -2.425 2.217 -1.067; H 0.103 2.611 -2.130; H 2.224 -1.200 -2.095; H 0.931 -3.091 -1.304; H -2.142 -2.141 1.636; H -1.990 0.031 2.682; H -0.251 3.166 0.203"}}}, "run_times": ["r²SCAN single point on a molecule, to choose its spin, in VASP (67 atoms): 61 s on 32 vCPUs (AMD EPYC).", "rev-vdW-DF2 relaxation of a crystal and its cell in VASP, 3 runs (536 atoms): 9,390 to 11,230 s each on 32 vCPUs (AMD EPYC, Intel Xeon).", "single points on a crystal, up to r²SCAN+rVV10, in VASP (536 atoms): 3,450 s on 32 vCPUs (AMD EPYC).", "single points on a crystal, up to PBE0, in VASP (536 atoms): 39,055 s on 32 vCPUs (AMD EPYC).", "rev-vdW-DF2 single point on a molecule in its crystal's shape, in VASP (67 atoms): 140 s on 32 vCPUs (Intel Xeon).", "a search of a molecule's shapes, with the learned potential OrbMol-v2 (67 atoms): 461 s on 8 vCPUs (AMD EPYC).", "rev-vdW-DF2 relaxation of a molecule in VASP, 2 runs (67 atoms): 837 to 2,663 s each on 32 vCPUs (AMD EPYC, Intel Xeon).", "single points on a molecule, up to r²SCAN+rVV10, in VASP (67 atoms): 537 s on 32 vCPUs (AMD EPYC).", "single points on a molecule, up to PBE0, in VASP (67 atoms): 759 s on 32 vCPUs (AMD EPYC)."]}